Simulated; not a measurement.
{"series": "Reduction of Ce(IV) with n × fluoride, at a net charge of +4 − n, to Ce(III), with no proton", "what_changes": "the number of ligands, n", "about": "These values are gathered from the members' own records, and the series may have further members that aren't given here. A pair of members is compared in the methods that have both. The methods disagree on it if two put it in opposite orders, each by more than any stated margin, and it's otherwise too close to tell if one is within that margin. Signs are counted likewise. A percentage is null where the mean size is within the margin. Agreement between methods doesn't show that they're right.", "quantities": [{"quantity": "standard potential against the hydrogen electrode, in V, with 12 outer waters", "methods_and_checks": ["Single points in def2-TZVPD and SMD water, with any CCSD(T) in a local approximation (DLPNO) and near its basis limit, on B3LYP-D4's structures and vibrations of the lowest forms that a learned potential proposed, at 25 °C. Any CCSD(T) has ωB97M-V's outer waters. All methods share their arrangements, which scatter by about 6 kJ/mol a solute, so small differences between members may be chance. Against 76 potentials that were measured, or follow from measured constants, ωB97M-V's values with 12 outer waters were 0.20 V off on average (34% of their mean size), with a mean error of +0.12. The other methods' average misses were: PBE0-D3(BJ) 0.19, r²SCAN-D4 0.31, CCSD(T) 0.08 (on 12). Between like-charged cases that differ only in the ion or the ligand, the 104 changes were off by 35% of their measured mean size, and 96% of the 83 of 0.2 V or more had the right sign. Within one oxidation state, the 46 changes were off by 14% of their measured mean size, and 100% of the 35 of 0.2 V or more had the right sign. The check of ωB97M-V, whose marks were 0.3 V, 50% and 85%, was passed."], "members": [{"member": "n = 1", "note": "[CeF(H₂O)₇]³⁺ + e⁻ ⇌ [CeF(H₂O)₇]²⁺. Its record lists a doubt.", "ωB97M-V": 1.88, "PBE0-D3(BJ)": 1.96, "r²SCAN-D4": 0.98}, {"member": "n = 2", "note": "[CeF₂(H₂O)₆]²⁺ + e⁻ ⇌ [CeF₂(H₂O)₆]⁺.", "ωB97M-V": 1.69, "PBE0-D3(BJ)": 1.72, "r²SCAN-D4": 0.76}, {"member": "n = 3", "note": "[CeF₃(H₂O)₅]⁺ + e⁻ ⇌ [CeF₃(H₂O)₄] + H₂O.", "ωB97M-V": 1.22, "PBE0-D3(BJ)": 1.43, "r²SCAN-D4": 0.37}, {"member": "n = 4", "note": "[CeF₄(H₂O)₄] + e⁻ ⇌ [CeF₄(H₂O)₃]⁻ + H₂O.", "ωB97M-V": 0.92, "PBE0-D3(BJ)": 1.1, "r²SCAN-D4": 0.08}, {"member": "n = 5", "note": "[CeF₅(H₂O)₂]⁻ + e⁻ ⇌ [CeF₅(H₂O)]²⁻ + H₂O.", "ωB97M-V": 0.67, "PBE0-D3(BJ)": 0.81, "r²SCAN-D4": -0.21}, {"member": "n = 6", "note": "[CeF₆]²⁻ + e⁻ ⇌ [CeF₆]³⁻.", "ωB97M-V": 0.73, "PBE0-D3(BJ)": 0.84, "r²SCAN-D4": -0.07}], "agreement": {"margin": 0.05, "all methods": {"on_each_member's_sign": {"agree": 4, "disagree": 2}, "on_each_pair's_order": {"agree": 14, "disagree": 0, "too_close_to_tell": 1}}, "PBE0-D3(BJ) against ωB97M-V": {"on_each_member's_sign": {"agree": 6, "disagree": 0}, "on_each_pair's_order": {"agree": 14, "disagree": 0, "too_close_to_tell": 1}, "mean_difference": 0.125, "mean_absolute_difference_as_percent_of_the_mean_size": 10.5, "mean_absolute_difference_in_changes_between_members_as_percent_of_their_mean_size": 13.3}, "r²SCAN-D4 against ωB97M-V": {"on_each_member's_sign": {"agree": 4, "disagree": 2}, "on_each_pair's_order": {"agree": 15, "disagree": 0}, "mean_difference": -0.867, "mean_absolute_difference_as_percent_of_the_mean_size": 73.1, "mean_absolute_difference_in_changes_between_members_as_percent_of_their_mean_size": 9.3}}}, {"quantity": "standard potential against the hydrogen electrode, in V, with no outer waters", "methods_and_checks": ["Single points in def2-TZVPD and SMD water, with any CCSD(T) in a local approximation (DLPNO) and near its basis limit, on B3LYP-D4's structures and vibrations of the lowest forms that a learned potential proposed, at 25 °C. Each species' form was chosen by ωB97M-V, allowing for outer waters, and so needn't be its lowest without them, or in another method. Against 76 potentials that were measured, or follow from measured constants, ωB97M-V's values with no outer waters were 0.47 V off on average (83% of their mean size), with a mean error of +0.43. The other methods' average misses were: PBE0-D3(BJ) 0.36, r²SCAN-D4 0.27, LC-ωPBE-D3(BJ) 0.44, CCSD(T) 0.29 (on 12). Between like-charged cases that differ only in the ion or the ligand, the 104 changes were off by 29% of their measured mean size, and 99% of the 83 of 0.2 V or more had the right sign. Within one oxidation state, the 46 changes were off by 18% of their measured mean size, and 100% of the 35 of 0.2 V or more had the right sign. The check of ωB97M-V, whose marks were 0.3 V, 50% and 85%, was missed."], "members": [{"member": "n = 1", "note": "[CeF(H₂O)₇]³⁺ + e⁻ ⇌ [CeF(H₂O)₇]²⁺. Its record lists a doubt.", "ωB97M-V": 2.32, "PBE0-D3(BJ)": 2.2, "r²SCAN-D4": 1.29, "LC-ωPBE-D3(BJ)": 2.61}, {"member": "n = 2", "note": "[CeF₂(H₂O)₇]²⁺ + e⁻ ⇌ [CeF₂(H₂O)₆]⁺ + H₂O.", "ωB97M-V": 1.83, "PBE0-D3(BJ)": 1.76, "r²SCAN-D4": 0.77, "LC-ωPBE-D3(BJ)": 2.18}, {"member": "n = 3", "note": "[CeF₃(H₂O)₅]⁺ + e⁻ ⇌ [CeF₃(H₂O)₄] + H₂O.", "ωB97M-V": 1.09, "PBE0-D3(BJ)": 1.03, "r²SCAN-D4": 0.07, "LC-ωPBE-D3(BJ)": 1.41}, {"member": "n = 4", "note": "[CeF₄(H₂O)₄] + e⁻ ⇌ [CeF₄(H₂O)₃]⁻ + H₂O.", "ωB97M-V": 0.6, "PBE0-D3(BJ)": 0.56, "r²SCAN-D4": -0.41, "LC-ωPBE-D3(BJ)": 0.92}, {"member": "n = 5", "note": "[CeF₅(H₂O)₂]⁻ + e⁻ ⇌ [CeF₅]²⁻ + 2 H₂O.", "ωB97M-V": 0.25, "PBE0-D3(BJ)": 0.2, "r²SCAN-D4": -0.82, "LC-ωPBE-D3(BJ)": 0.61}, {"member": "n = 6", "note": "[CeF₆]²⁻ + e⁻ ⇌ [CeF₆]³⁻.", "ωB97M-V": -0.29, "PBE0-D3(BJ)": -0.49, "r²SCAN-D4": -1.34, "LC-ωPBE-D3(BJ)": -0.09}], "agreement": {"margin": 0.05, "all methods": {"on_each_member's_sign": {"agree": 4, "disagree": 2}, "on_each_pair's_order": {"agree": 15, "disagree": 0}}, "PBE0-D3(BJ) against ωB97M-V": {"on_each_member's_sign": {"agree": 6, "disagree": 0}, "on_each_pair's_order": {"agree": 15, "disagree": 0}, "mean_difference": -0.09, "mean_absolute_difference_as_percent_of_the_mean_size": 8.5, "mean_absolute_difference_in_changes_between_members_as_percent_of_their_mean_size": 5.6}, "r²SCAN-D4 against ωB97M-V": {"on_each_member's_sign": {"agree": 4, "disagree": 2}, "on_each_pair's_order": {"agree": 15, "disagree": 0}, "mean_difference": -1.04, "mean_absolute_difference_as_percent_of_the_mean_size": 97.8, "mean_absolute_difference_in_changes_between_members_as_percent_of_their_mean_size": 2.4}, "LC-ωPBE-D3(BJ) against ωB97M-V": {"on_each_member's_sign": {"agree": 6, "disagree": 0}, "on_each_pair's_order": {"agree": 15, "disagree": 0}, "mean_difference": 0.307, "mean_absolute_difference_as_percent_of_the_mean_size": 28.8, "mean_absolute_difference_in_changes_between_members_as_percent_of_their_mean_size": 5.4}}}]}